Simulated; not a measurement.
{"formula": "WSi2", "space_group": "I4/mmm", "property": "barrier to an atom's migration", "of": {"atom": "Si", "mechanism": "vacancy", "path": "the easiest that leads in all three directions"}, "method": {"name": "r²SCAN in a supercell, on paths from nudged elastic bands in the learned potential PET-MAD", "program": "The DFT code, with UPET 0.3.1 and ASE 3.30 for the paths", "known_error": "For vacancies in eight pure metals in our tests, plain r²SCAN missed measured barriers by 0.12 eV on average."}, "notes": ["The barrier is the least energy, above the lowest form of one isolated vacancy, at which the hops that were found join into one network in three directions. The energy to make the vacancy, its binding to other defects, and zero-point motion are left out.", "The supercell has 48 atoms and repeats every 9.1 Å, with the crystal's lattice held. The vacancy is neutral, since the crystal is a metal.", "The potential's own values and the size corrections come from structures that the learned potential PET-MAD relaxed and DFT didn't. The potential was trained on r²SCAN.", "Only hops between Si's own sites were tried, though in an alloy a path through another element's may be lower.", "Each energy has its own size correction, for the strain between the defect and its periodic copies, which the potential finds in a cell of 288 atoms.", "Fixed settings of the search for hops, unless a run says otherwise: BFGS relaxes the defect's forms to 0.015 eV/Å or for 150 steps, whichever comes first. A band starts with 5 to 9 images between its ends, and has springs of 1 eV/Å² and the improved tangent. FIRE moves it to 0.3 eV/Å or for 25 steps, and then, with its top image climbing and looser limits for the others, to 0.04 eV/Å or for 80 steps. A band that passes a resting place is split there. A top image that hasn't settled is then moved on its own, by BFGS. A hop is given up if its ends relax to other places, if over 0.12 eV/Å is left on its top image, or if an atom jumps over 2.2 Å between images. In a larger cell BFGS relaxes each form and saddle to 0.01 eV/Å or for 110 steps, with a saddle kept from moving along its band. Any band still running 120 minutes into the search is stopped, and so is any relaxation at 180 minutes.", "Fixed settings of DFT's correction of a hop: it takes up to 10 quasi-Newton steps, which start from the potential's force constants and move no atom over 0.2 Å. They end once the next is predicted to change the energy by under 0.02 eV, or 0.06 after the last that is allowed, and that change is added. A saddle whose first forces reach 0.15 eV/Å (rms) is also tested by a step off it.", "The values leave out spin–orbit coupling."], "caution": "Some of these results are doubtful; see the notes after them.", "structure": {"cell": {"a": 3.212, "c": 7.803}, "sites": [["W", "2a", 0, 0, 0], ["Si", "4e", 0, 0, 0.3349]], "relaxed_in": "r²SCAN", "starting_structure": "a measured one from the Crystallography Open Database"}, "values": {"barrier_in_all_three_directions_eV": 1.33, "hops_calculated_in_DFT": [{"between": "two Si sites", "length_Å": 2.63, "saddle_above_the_lowest_form_eV": 0.7}, {"between": "two Si sites", "length_Å": 2.58, "direction": "along c", "saddle_above_the_lowest_form_eV": 1.33}], "neighbours_of_the_moving_atom": {"at_the_limiting_saddle": "4 W at 2.39 Å and 16 Si at 3.37 to 3.46 Å", "nearest_other_atom_there": "W at 3.97 Å", "nearest_W_there_had_they_not_moved": "2.27 Å", "nearest_W_when_it_is_on_its_lattice_site": "5 at 2.61 Å"}, "size_correction_in_the_barrier_eV": -0.01, "by_the_learned_potential_alone": {"barrier_in_all_three_directions_eV": 0.97, "energies_along_the_limiting_hop_without_size_correction_eV": [0.0, 0.33, 0.8, 0.98, 0.77, 0.29, 0.01], "limiting_hop_bows_by_Å": 0.0}}, "ground_state": {"method": "r²SCAN", "program": "dft", "energy_above_hull_meV_per_atom": 0, "magnetic_order": "none"}, "notes_on_the_results": {"notes": ["On the potential's vacancy and saddle, r²SCAN found forces of 0.17 eV/Å (rms). Relaxing them in r²SCAN moved atoms by up to 0.06 Å. That took 1 step for the vacancy and 1 step for the saddle.", "The easiest path, which crosses the crystal in the ab plane, takes 0.70 eV, by a calculation that rests partly on structures which only the potential relaxed.", "In the supercell the potential has 0.85 eV for the saddle that limits its own easiest path, and on the same structures, with no atom moved, a second potential, PET-OMat, has 0.92 eV.", "The search follows a limited number of forms and hops, and can miss a lower path. Of 3 candidate hops, 2 were followed to a saddle.", "The remaining notes are on the crystal's structure and ground state.", "Learned potentials relaxed some other structures of this formula and put them higher, and DFT didn't calculate them, so one may still be lower."]}, "run_times": {"this_property": ["The learned potential PET-MAD, relaxations and nudged elastic bands for a vacancy's hops (47 atoms, at least 2 paths, minima and saddles relaxed again with 287 atoms): 2.6 min on 16 vCPUs (AMD EPYC).", "The learned potential PET-MAD, finite-difference Hessian to precondition DFT's steps, 3 runs (47 atoms): 36 to 54 s each on 4 vCPUs (AMD EPYC), summing to 2.4 min.", "r²SCAN single point, 8 runs (47 atoms, 5×5×5 k-mesh): 11 s to 3.9 min each on 16 vCPUs, summing to 9.7 min.", "Together these used 3.4 vCPU-hours."]}}